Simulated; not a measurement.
{"formula": "Ta2Ni9Sn", "space_group": "P4/mmm", "property": "electric field gradients and quadrupole couplings", "method": {"name": "r²SCAN", "program": "our DFT code", "known_error": "In our tests on 74 crystals, none a known magnet or with a U, 83 quadrupole couplings lay typically 10% from the measured ones, but small ones can be far off, and in four salts with nearly degenerate d orbitals Fe's Mössbauer splittings were mostly 1.6 to 3 times too large."}, "notes": ["The gradients are for atoms at rest. Vzz is the tensor's principal value of largest size. A coupling is the size of eQVzz/h, for the isotope's tabulated quadrupole moment Q (Stone, IAEA, INDC(NDS)-0833, 2021). A site's number counts its element's sites in the structure's order.", "Spin–orbit coupling is left out, which can move the gradients at and beside Ta and Sn. In our tests it moved some heavy elements' by next to nothing, and Bi's in Bi₂Se₃ by over half.", "The gradient at Ni1, Ni2, Ni3 and Ni4 is less sure than the known error says. In our repeats of gradients over 0.3 × 10²¹ V/m² that passed our other checks, our DFT code's and VASP's sizes differed by over a quarter at 17 of 48 sites of Ni and 12 of 44 of Ir, against 4% of all others.", "The gradients are those of the magnetic state, whose order, uneven filling of the orbitals or slight distortion can give a site a gradient or an asymmetry that the structure's symmetry forbids. Where it makes a site's atoms differ, the largest is given. An NQR line leaves out the hyperfine field of that order, which would split it."], "caution": "Some of these results are doubtful; see the notes after them.", "values": {"sites": {"Ta": {"Vzz_1e21_V_per_m2": 0.67, "asymmetry": 0.0, "isotope": "181Ta", "quadrupole_coupling_size_MHz": 51.5, "highest_NQR_line_MHz": 11.0}, "Ni1": {"Vzz_1e21_V_per_m2": -3.49, "asymmetry": 0.0, "Vzz_axis": "along c", "isotope": "61Ni", "quadrupole_coupling_size_MHz": 13.7, "highest_NQR_line_MHz": 6.83}, "Ni2": {"Vzz_1e21_V_per_m2": -2.58, "asymmetry": 0.08, "Vzz_axis": "at right angles to c", "isotope": "61Ni", "quadrupole_coupling_size_MHz": 10.1, "highest_NQR_line_MHz": 5.05}, "Ni3": {"Vzz_1e21_V_per_m2": -3.48, "asymmetry": 0.0, "Vzz_axis": "along c", "isotope": "61Ni", "quadrupole_coupling_size_MHz": 13.6, "highest_NQR_line_MHz": 6.81}, "Ni4": {"Vzz_1e21_V_per_m2": -2.77, "asymmetry": 0.27, "Vzz_axis": "at right angles to c", "isotope": "61Ni", "quadrupole_coupling_size_MHz": 10.9, "highest_NQR_line_MHz": 5.5}, "Sn": {"Vzz_1e21_V_per_m2": 0.59, "asymmetry": 0.0}}}, "structure": {"cell": {"a": 3.656, "c": 10.998}, "sites": [["Ta", "2g", 0, 0, 0.3317], ["Ni", "1c", 0.5, 0.5, 0], ["Ni", "2e", 0, 0.5, 0.5], ["Ni", "2h", 0.5, 0.5, 0.3392], ["Ni", "4i", 0, 0.5, 0.176], ["Sn", "1a", 0, 0, 0]], "relaxed_in": "r²SCAN", "starting_structure": "a calculated one from the Alexandria database"}, "ground_state": {"method": "r²SCAN", "program": "our DFT code", "energy_above_hull_meV_per_atom": 43, "magnetic_order": "ferromagnetic", "kind_of_order_is_decided_in_this_method": false}, "notes_on_the_results": {"notes": ["By Löwdin's projections, Ni1's d orbitals hold 8.94 electrons, and dxy + dx²−y² − (dxz + dyz)/2 − dz² is −0.06, with z along the axis of Vzz; Ni3's d orbitals hold 8.82 electrons, and dxy + dx²−y² − (dxz + dyz)/2 − dz² is −0.08, with z along the axis of Vzz; Ni4's d orbitals hold 8.86 electrons, and dxy + dx²−y² − (dxz + dyz)/2 − dz² is −0.05, with z along the axis of Vzz. These counts move charge from anions to cations, so they compare only between sites with like neighbours, and to about 0.03 electron. A positive imbalance makes Vzz more positive, but uneven p orbitals, which aren't counted, often outweigh it.", "At Ta and Sn, a coarser mesh of k-points may change the gradient by up to a quarter, or by 0.04 × 10²¹ V/m² where it is small.", "The remaining notes are on the crystal's structure and ground state.", "The magnetic order is undecided, since the lowest states are too close to rank with confidence. DFT often gives a metal weak moments that the real one lacks, so this one's may not be real."]}, "run_times": {"this_property": ["Our DFT code, r²SCAN single point with electric field gradients, 2 runs (12 atoms, spin-polarised): 34 s (588 k-points) and 69 s (1,152 k-points) on 16 vCPUs (AMD EPYC).", "Our DFT code, r²SCAN single point (12 atoms, 784 k-points, spin-polarised): 83 s on 16 vCPUs (Intel Xeon).", "Together these used 50 vCPU-minutes."]}}